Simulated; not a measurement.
{"series": "Selective deposition: Hthd [2,2,6,6-tetramethyl-3,5-heptanedione (enol)] on each surface", "what_changes": "the surface", "about": "These values are gathered from the members' own records, and the series may have further members that aren't given here. A pair of members is compared in the methods that have both. The methods disagree on it if two put it in opposite orders, each by more than any stated margin, and it's otherwise too close to tell if one is within that margin. Signs are counted likewise. A percentage is null where the mean size is within the margin. Agreement between methods doesn't show that they're right.", "quantities": [{"quantity": "the whole molecule's adsorption energy, in eV", "methods_and_checks": ["Plane-wave PAW DFT on slabs in the DFT code. Learned potentials proposed the structures, r²SCAN+rVV10 converged them, and any other method is a single point on those. Energies have no zero-point terms. The fastest of the searched reactions is taken for each member, by transition-state theory at 250 °C and 10 Pa, so its sort can change along the series. No rate can exceed the gas's collisions with a site. A star marks what is bound to the surface, and an amorphous face is one small patch, whose sites may not be typical. A product can fall back until its by-product leaves, or until a further step uses it up, which is assumed to take a second. An H atom that splits off an arriving molecule on a metal is assumed not to return. This method's transition states missed our check against measurements: r²SCAN+rVV10 put 18 of 19, mostly of small molecules on silicon and metals, lower against the gas than experiments do, and was off by 0.38 eV on average (76% of their mean size, or 3.7 decades in a rate at 250 °C), and rev-vdW-DF2 by 0.30 eV (59%). A second check judged r²SCAN+rVV10's mean errors by pass marks that we fixed beforehand. Its measurements are mostly of small molecules, and its desorptions mostly of weakly bound ones, near 200 K. The 55 free-energy barriers to desorption from metals were 22% off, mostly too high, which passes, but is no better than guessing one value for all (rev-vdW-DF2 was 30% off, mostly too low, and misses). Without Au and Ag r²SCAN+rVV10's error is 32%, which would miss. The 31 on bare oxides and graphite were 18% off, which passes (rev-vdW-DF2 was 29% off, and misses). The 20 prefactors of desorption were 1.5 decades off, mostly too high, which only just passes, but is no better than guessing one value for all. The 16 free-energy barriers to a first reaction on metals were 26% off, mostly too low, which misses (rev-vdW-DF2 was 26% off, mostly too low, and misses). The 14 free-energy barriers to a layer's decomposition on metals were 51% off, mostly too high, which misses, and is no better than guessing one value for all (rev-vdW-DF2 was 50% off, and misses). The worst was four times too high, in a perfect layer that left its fragments no free site, and 3 more layers gave no value. The 10 chances that a precursor reacts at a collision were 4.2 decades off, too high in 8, which misses, and is no better than guessing one value for all (rev-vdW-DF2 was 4.0 decades off, too high in 8, and misses). About half of those references are our estimates from the dose that saturates a face, whereas the calculation is for its best site. The 12 chances that H₂ or CH₄ reacts at a collision with a metal were 1.6 decades off, too high in 12, which passes (rev-vdW-DF2 was 1.0 decades off, too high in 10, and passes). The 43 full layers' densities were 27% off, which misses. On metals the outcome was right for 42 of 43 molecules that react on heating, and 18 of 27 that leave whole, which misses. Another 5 of its slowest cases hadn't ended. No rate was checked for a precursor of Mo, Ru or Hf, on a native oxide, or for any precursor on a layer. These are calculated steps on ideal slabs, and no forecast of whether or where a film grows, even where the methods agree. A rule that we built on such steps called 22 of 50 published cases of selective deposition rightly (44%), where always saying “no selectivity” gets 25."], "members": [{"member": "amorphous Al₂O₃ with 7.2 OH per nm²", "note": "Its cell is the wider one.", "r²SCAN+rVV10": -1.47, "rev-vdW-DF2": -1.27, "optB88-vdW": -1.63, "HSE06-D3(BJ)": -1.46, "ωB97M-V": -1.59}, {"member": "amorphous HfO₂ with 6.7 OH per nm²", "note": "Its cell is the wider one.", "r²SCAN+rVV10": -1.7, "rev-vdW-DF2": -1.34, "optB88-vdW": -1.72, "HSE06-D3(BJ)": -1.77, "ωB97M-V": -1.76}, {"member": "amorphous SiO₂ with 4.1 OH per nm²", "r²SCAN+rVV10": -1.26, "rev-vdW-DF2": -1.15, "optB88-vdW": -1.53, "HSE06-D3(BJ)": -1.34, "ωB97M-V": -1.33}, {"member": "bare Cu(111)", "note": "Its cell is the wider one.", "r²SCAN+rVV10": -1.01, "rev-vdW-DF2": -0.69, "optB88-vdW": -0.93}, {"member": "bare Mo(110)", "note": "Its cell is the wider one.", "r²SCAN+rVV10": -3.16, "rev-vdW-DF2": -2.69, "optB88-vdW": -2.73}, {"member": "bare Ru(0001)", "note": "Its cell is the wider one.", "r²SCAN+rVV10": -2.46, "rev-vdW-DF2": -1.9, "optB88-vdW": -1.85}, {"member": "bare TiN(100)", "note": "Its cell is the wider one.", "r²SCAN+rVV10": -2.37, "rev-vdW-DF2": -1.81, "optB88-vdW": -2.16}, {"member": "bare W(110)", "note": "Its cell is the wider one.", "r²SCAN+rVV10": -3.15, "rev-vdW-DF2": -2.68, "optB88-vdW": -2.64}, {"member": "methylated amorphous SiO₂ (a model of SiOCH), with 2.8 Si–CH₃ and 1.4 OH per nm²", "r²SCAN+rVV10": -1.08, "rev-vdW-DF2": -1.0, "optB88-vdW": -1.36, "HSE06-D3(BJ)": -1.16, "ωB97M-V": -1.15}]}, {"quantity": "the energy of the fastest reaction's top, from the reactants, in eV", "methods_and_checks": ["Plane-wave PAW DFT on slabs in the DFT code. Learned potentials proposed the structures, r²SCAN+rVV10 converged them, and any other method is a single point on those. Energies have no zero-point terms. The fastest of the searched reactions is taken for each member, by transition-state theory at 250 °C and 10 Pa, so its sort can change along the series. No rate can exceed the gas's collisions with a site. A star marks what is bound to the surface, and an amorphous face is one small patch, whose sites may not be typical. A product can fall back until its by-product leaves, or until a further step uses it up, which is assumed to take a second. An H atom that splits off an arriving molecule on a metal is assumed not to return. This method's transition states missed our check against measurements: r²SCAN+rVV10 put 18 of 19, mostly of small molecules on silicon and metals, lower against the gas than experiments do, and was off by 0.38 eV on average (76% of their mean size, or 3.7 decades in a rate at 250 °C), and rev-vdW-DF2 by 0.30 eV (59%). A second check judged r²SCAN+rVV10's mean errors by pass marks that we fixed beforehand. Its measurements are mostly of small molecules, and its desorptions mostly of weakly bound ones, near 200 K. The 55 free-energy barriers to desorption from metals were 22% off, mostly too high, which passes, but is no better than guessing one value for all (rev-vdW-DF2 was 30% off, mostly too low, and misses). Without Au and Ag r²SCAN+rVV10's error is 32%, which would miss. The 31 on bare oxides and graphite were 18% off, which passes (rev-vdW-DF2 was 29% off, and misses). The 20 prefactors of desorption were 1.5 decades off, mostly too high, which only just passes, but is no better than guessing one value for all. The 16 free-energy barriers to a first reaction on metals were 26% off, mostly too low, which misses (rev-vdW-DF2 was 26% off, mostly too low, and misses). The 14 free-energy barriers to a layer's decomposition on metals were 51% off, mostly too high, which misses, and is no better than guessing one value for all (rev-vdW-DF2 was 50% off, and misses). The worst was four times too high, in a perfect layer that left its fragments no free site, and 3 more layers gave no value. The 10 chances that a precursor reacts at a collision were 4.2 decades off, too high in 8, which misses, and is no better than guessing one value for all (rev-vdW-DF2 was 4.0 decades off, too high in 8, and misses). About half of those references are our estimates from the dose that saturates a face, whereas the calculation is for its best site. The 12 chances that H₂ or CH₄ reacts at a collision with a metal were 1.6 decades off, too high in 12, which passes (rev-vdW-DF2 was 1.0 decades off, too high in 10, and passes). The 43 full layers' densities were 27% off, which misses. On metals the outcome was right for 42 of 43 molecules that react on heating, and 18 of 27 that leave whole, which misses. Another 5 of its slowest cases hadn't ended. No rate was checked for a precursor of Mo, Ru or Hf, on a native oxide, or for any precursor on a layer. These are calculated steps on ideal slabs, and no forecast of whether or where a film grows, even where the methods agree. A rule that we built on such steps called 22 of 50 published cases of selective deposition rightly (44%), where always saying “no selectivity” gets 25."], "members": [{"member": "amorphous Al₂O₃ with 7.2 OH per nm²", "note": "OH* + Hthd → thd* + H₂O. In r²SCAN+rVV10 its products lie 0.45 eV above that top, which can matter more to its rate. Its cell is the wider one.", "r²SCAN+rVV10": -0.97, "rev-vdW-DF2": -0.77, "HSE06-D3(BJ)": -0.9, "ωB97M-V": -1.03}, {"member": "amorphous HfO₂ with 6.7 OH per nm²", "note": "OH* + Hthd → thd* + H₂O. A path with no barrier was found. Its cell is the wider one."}, {"member": "amorphous SiO₂ with 4.1 OH per nm²", "note": "OH* + Hthd → thd* + H₂O.", "r²SCAN+rVV10": -0.06, "rev-vdW-DF2": 0.06, "optB88-vdW": -0.31, "HSE06-D3(BJ)": -0.03, "ωB97M-V": -0.05}, {"member": "bare Cu(111)", "note": "Hthd → thd* + H*, by O–H scission. Its cell is the wider one.", "r²SCAN+rVV10": 0.03, "rev-vdW-DF2": 0.45, "optB88-vdW": 0.24}, {"member": "bare Mo(110)", "note": "Hthd → thd* + H*, by O–H scission. Its cell is the wider one.", "r²SCAN+rVV10": -2.55, "rev-vdW-DF2": -2.15, "optB88-vdW": -2.12}, {"member": "bare Ru(0001)", "note": "Hthd → C₁₁H₁₉O₂* + H*, by C–H scission. Its cell is the wider one.", "r²SCAN+rVV10": -1.95, "rev-vdW-DF2": -1.43}, {"member": "bare TiN(100)", "note": "Hthd → thd* + H*, by O–H scission, with the H going to the face's N. Its cell is the wider one.", "rev-vdW-DF2": -0.99, "optB88-vdW": -1.24}, {"member": "bare W(110)", "note": "Hthd → C₁₁H₁₉O₂* + H*, in which further bonds part too. Bonds other than its own changed too, and the energies include that. Its cell is the wider one.", "r²SCAN+rVV10": -2.53, "rev-vdW-DF2": -2.11, "optB88-vdW": -2.0}, {"member": "methylated amorphous SiO₂ (a model of SiOCH), with 2.8 Si–CH₃ and 1.4 OH per nm²", "note": "OH* + Hthd → thd* + H₂O. Its saddle is that of one stage of the reaction, and wasn't joined to the reactants and the product, so a higher one may lie on the way. Another reaction is quicker, but mostly turns back (Hthd → thd* + H*, by O–H scission, opening one of the face's Si–O bonds).", "r²SCAN+rVV10": 0.77, "rev-vdW-DF2": 0.93, "optB88-vdW": 0.61, "HSE06-D3(BJ)": 0.86, "ωB97M-V": 0.64}]}, {"quantity": "the fastest reaction's barrier from the bound molecule, in eV"}, {"quantity": "the fastest reaction's effective free-energy barrier G at 250 °C and 10 Pa, in eV, such that its rate for a site is (kT/h) exp(−G/kT)"}]}